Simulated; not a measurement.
{"material": "amorphous Ca₀.₆Si₀.₄O₁.₄ on Si", "family": "amorphous insulators on silicon, germanium and other cubic channels", "design": {"channel": "Si", "host": "Ca", "guest": "Si", "share": 0.4, "nitrogen": 0}, "what": "one periodic stack of amorphous Ca₀.₆Si₀.₄O₁.₄ and Si(001), with two interfaces", "formula": "Ca31O89Si109", "method": "A stack is periodic, with two abrupt interfaces on Si(001), and has no native oxide, interlayer, hydrogen or fixed charge. The insulator has just enough extra anions to take the electrons of the faces' cut bonds. The insulator was melted and quenched between the faces by the learned potential PET-MAD, with every mass set to 25 u, under restraints that keep the channel whole, its back bonds free of anions, the anions apart and the film unpolarised. Then r²SCAN relaxed it for up to about eight steps at one k-point, with the channel's inner planes held, and lined up the two sides by the potentials at their atoms. The insulator's edges are medians over 6 cells of the glass alone, which PET-MAD quenched and r²SCAN relaxed. They are from PBE0 with 1/ε∞ of exact exchange, in one snapshot of PET-MAD's zero-point and 300 K vibrations. The channel's edges are HSE06's at r²SCAN's lattice, with the valence edge raised as spin–orbit coupling raises r²SCAN's. The code is our DFT code, but for the channel's lattice and spin–orbit shift and the glass's ε∞, which are VASP's.", "check_against_measurements": {"summary": "This method failed its check, against internal photoemission from one group on 12 channels and photoemission from seven groups on silicon. Between channels, a change in the insulator's conduction edge over the channel's valence edge was 0.68 eV off (root mean square), where 0.5 was allowed and predicting no change gives 0.70. A change of insulator was 0.69 eV off for electrons, against 0.64, and 0.87 for holes, against 0.92. Without silica, both were about twice as far off as predicting no change. Against internal photoemission, the conduction edges of insulators other than silica lay 0.5 eV too low on silicon, on average, and 0.5 eV too high on germanium. Barriers for holes were 0.7 eV too high on average, and Al₂O₃'s and HfO₂'s on silicon 0.9 to 2.3 eV too high. Nine of the alloy channels weren't compared, SiGe among them. The channel's gap, which the barrier for electrons subtracts, is unchecked, as are the density, the permittivity and the bonds.", "properties": {}}, "caveats": ["The potential feels no long-range field, and it sets where the ions near the interface end up, and so the interface's dipole. Melting eight pairs again in r²SCAN moved their mean barriers by up to 0.7 eV, and the standard errors leave that out.", "A stack has a gap if r²SCAN gives it over 0.3 eV at its one k-point. The others are averaged in, and the mean is unsound if they are the majority.", "By our own rule, a cell is partly crystallised if its cations' strongest Bragg peak is over half a perfect crystal's. Glassy ones have 0.15 to 0.4 of it, and some lie between.", "The hybrid's gaps of these glasses can miss those of real films by about 2 eV either way. Silica's is 9.9 eV against a measured 8.9 (Afanas'ev and Stesmans, 2000)."], "this_stack": {"electron_barrier_ev": 2.062, "hole_barrier_ev": 3.596, "r2scan_gap_at_one_k_point_ev": 1.239}, "mean_of_all_stacks": {"electron_barrier_ev": 1.886, "hole_barrier_ev": 3.772, "percent_with_a_gap": 100.0}, "partly_crystallised": false, "strongest_bragg_peak_of_the_cations": 0.133, "mean_atom_of_the_channel_faces": {"bonds_to_insulator_anions": 2.062, "bonds_to_insulator_cations": 0.0, "bonds_along_the_face": 0.0, "share_with_under_four_bonds": 0.0}, "largest_force_left_ev_angstrom": 0.068, "quench_ps": 14.1, "structure_from_learned_potential": {"lattice_angstrom": [[10.88, 0.0, 0.0], [0.0, 10.88, 0.0], [0.0, 0.0, 33.608]], "sites_fractional": [["Si", 0.0291, 0.0185, 0.4004], ["Si", 0.2401, 0.2172, 0.4084], ["Si", 0.9668, 0.4655, 0.408], ["Si", 0.2791, 0.754, 0.4101], ["Si", 0.4716, 0.9788, 0.4051], ["Si", 0.7872, 0.2361, 0.3974], ["Si", 0.5434, 0.5187, 0.4078], ["Si", 0.7225, 0.7536, 0.4021], ["Si", 0.131, 0.3738, 0.3702], ["Si", 0.3713, 0.1195, 0.3631], ["Si", 0.1344, 0.8612, 0.3673], ["Si", 0.3878, 0.6188, 0.3675], ["Si", 0.6349, 0.3664, 0.366], ["Si", 0.8972, 0.117, 0.3551], ["Si", 0.6128, 0.881, 0.3611], ["Si", 0.8727, 0.6257, 0.3682], ["Si", 0.0131, 0.2605, 0.3221], ["Si", 0.2464, 0.9944, 0.3237], ["Si", 0.9997, 0.7474, 0.326], ["Si", 0.2527, 0.4994, 0.3271], ["Si", 0.4995, 0.2498, 0.3249], ["Si", 0.7498, 0.9984, 0.3223], ["Si", 0.4966, 0.7467, 0.3228], ["Si", 0.7517, 0.5002, 0.3247], ["Si", 0.125, 0.125, 0.2833], ["Si", 0.375, 0.375, 0.2833], ["Si", 0.125, 0.625, 0.2833], ["Si", 0.375, 0.875, 0.2833], ["Si", 0.625, 0.125, 0.2833], ["Si", 0.875, 0.375, 0.2833], ["Si", 0.625, 0.625, 0.2833], ["Si", 0.875, 0.875, 0.2833], ["Si", 0.0, 0.0, 0.2428], ["Si", 0.25, 0.25, 0.2428], ["Si", 0.0, 0.5, 0.2428], ["Si", 0.25, 0.75, 0.2428], ["Si", 0.5, 0.0, 0.2428], ["Si", 0.75, 0.25, 0.2428], ["Si", 0.5, 0.5, 0.2428], ["Si", 0.75, 0.75, 0.2428], ["Si", 0.125, 0.375, 0.2023], ["Si", 0.375, 0.125, 0.2023], ["Si", 0.125, 0.875, 0.2023], ["Si", 0.375, 0.625, 0.2023], ["Si", 0.625, 0.375, 0.2023], ["Si", 0.875, 0.125, 0.2023], ["Si", 0.625, 0.875, 0.2023], ["Si", 0.875, 0.625, 0.2023], ["Si", 0.0, 0.25, 0.1619], ["Si", 0.25, 0.0, 0.1619], ["Si", 0.0, 0.75, 0.1619], ["Si", 0.25, 0.5, 0.1619], ["Si", 0.5, 0.25, 0.1619], ["Si", 0.75, 0.0, 0.1619], ["Si", 0.5, 0.75, 0.1619], ["Si", 0.75, 0.5, 0.1619], ["Si", 0.125, 0.125, 0.1214], ["Si", 0.375, 0.375, 0.1214], ["Si", 0.125, 0.625, 0.1214], ["Si", 0.375, 0.875, 0.1214], ["Si", 0.625, 0.125, 0.1214], ["Si", 0.875, 0.375, 0.1214], ["Si", 0.625, 0.625, 0.1214], ["Si", 0.875, 0.875, 0.1214], ["Si", 0.0005, 0.0009, 0.0788], ["Si", 0.2492, 0.2489, 0.0785], ["Si", 0.0052, 0.4973, 0.0798], ["Si", 0.2509, 0.7508, 0.0808], ["Si", 0.502, 0.001, 0.0779], ["Si", 0.7497, 0.2508, 0.0816], ["Si", 0.4991, 0.504, 0.0806], ["Si", 0.7509, 0.7515, 0.079], ["Si", 0.1317, 0.3786, 0.0362], ["Si", 0.3765, 0.1289, 0.0356], ["Si", 0.1328, 0.8774, 0.0384], ["Si", 0.37, 0.6233, 0.0395], ["Si", 0.63, 0.3803, 0.0417], ["Si", 0.8748, 0.1338, 0.0399], ["Si", 0.6298, 0.8753, 0.0358], ["Si", 0.8837, 0.6281, 0.0397], ["Si", 0.9804, 0.2757, 0.9981], ["Si", 0.2758, 0.9781, 0.9948], ["Si", 0.0406, 0.7201, 0.0004], ["Si", 0.2546, 0.5029, 0.9917], ["Si", 0.4807, 0.2899, 0.0006], ["Si", 0.7547, 0.0134, 0.9967], ["Si", 0.4811, 0.7593, 0.9986], ["Si", 0.7741, 0.4859, 0.0013], ["O", 0.2703, 0.5095, 0.9427], ["O", 0.9873, 0.1926, 0.7358], ["Ca", 0.6372, 0.5305, 0.7468], ["O", 0.6861, 0.5447, 0.8168], ["O", 0.3092, 0.2059, 0.878], ["O", 0.8164, 0.0278, 0.714], ["O", 0.7967, 0.2412, 0.6582], ["O", 0.4465, 0.5552, 0.7277], ["Ca", 0.1343, 0.7675, 0.7551], ["O", 0.8292, 0.8497, 0.6044], ["O", 0.7903, 0.0847, 0.5761], ["Ca", 0.0563, 0.1006, 0.7974], ["Si", 0.0253, 0.3382, 0.8384], ["Ca", 0.9749, 0.203, 0.62], ["O", 0.7894, 0.0235, 0.4978], ["Ca", 0.9879, 0.8513, 0.6494], ["Ca", 0.4742, 0.5048, 0.9322], ["O", 0.9622, 0.6809, 0.7771], ["Ca", 0.2979, 0.38, 0.8378], ["O", 0.621, 0.9725, 0.6269], ["O", 0.2654, 0.0531, 0.7886], ["O", 0.3154, 0.5825, 0.8001], ["O", 0.6412, 0.6157, 0.891], ["Ca", 0.9032, 0.5835, 0.8343], ["O", 0.449, 0.6968, 0.5861], ["O", 0.0235, 0.7398, 0.8603], ["Ca", 0.1215, 0.61, 0.9072], ["Si", 0.1531, 0.4283, 0.5454], ["Si", 0.3265, 0.5239, 0.753], ["O", 0.6729, 0.4343, 0.6806], ["Ca", 0.1091, 0.3651, 0.7402], ["O", 0.2421, 0.9963, 0.9486], ["Si", 0.7053, 0.0714, 0.5348], ["Si", 0.2183, 0.9961, 0.5757], ["O", 0.3079, 0.2402, 0.4504], ["O", 0.8148, 0.4325, 0.6094], ["O", 0.0118, 0.7643, 0.9534], ["Si", 0.58, 0.5799, 0.8478], ["O", 0.1984, 0.5693, 0.5391], ["Ca", 0.7031, 0.6663, 0.4942], ["Ca", 0.5233, 0.2335, 0.4621], ["O", 0.9256, 0.9376, 0.8209], ["O", 0.2725, 0.9583, 0.6199], ["O", 0.524, 0.0433, 0.4436], ["O", 0.5354, 0.2776, 0.9542], ["O", 0.3877, 0.403, 0.993], ["O", 0.9607, 0.9373, 0.9007], ["O", 0.3206, 0.3755, 0.7603], ["O", 0.1045, 0.0916, 0.5724], ["Ca", 0.6756, 0.3211, 0.8289], ["O", 0.0898, 0.4532, 0.8619], ["O", 0.9942, 0.5171, 0.4528], ["O", 0.7061, 0.2517, 0.8992], ["O", 0.1187, 0.3305, 0.666], ["O", 0.5025, 0.6673, 0.5093], ["O", 0.009, 0.2165, 0.8658], ["O", 0.1975, 0.8641, 0.5523], ["Ca", 0.1364, 0.1243, 0.9096], ["O", 0.3883, 0.877, 0.9884], ["O", 0.8746, 0.5437, 0.9031], ["O", 0.1218, 0.3858, 0.5912], ["O", 0.4886, 0.4672, 0.8586], ["Ca", 0.0798, 0.5591, 0.6723], ["Si", 0.0074, 0.8842, 0.8565], ["O", 0.875, 0.3461, 0.4153], ["O", 0.711, 0.5493, 0.9611], ["O", 0.6749, 0.6151, 0.5598], ["O", 0.1274, 0.1179, 0.42], ["Si", 0.9645, 0.0607, 0.7134], ["O", 0.6387, 0.638, 0.422], ["O", 0.1307, 0.6084, 0.9887], ["O", 0.0307, 0.9556, 0.7416], ["O", 0.7676, 0.6875, 0.7338], ["Si", 0.7293, 0.9518, 0.5954], ["Si", 0.4295, 0.1288, 0.8663], ["Si", 0.5244, 0.6141, 0.5546], ["Si", 0.6178, 0.1783, 0.9287], ["O", 0.1191, 0.3027, 0.8027], ["O", 0.9307, 0.4918, 0.7237], ["Ca", 0.6923, 0.3969, 0.5542], ["Si", 0.9042, 0.8538, 0.9365], ["O", 0.5989, 0.3186, 0.6161], ["Si", 0.7607, 0.619, 0.9204], ["O", 0.4988, 0.4457, 0.4467], ["O", 0.0216, 0.4077, 0.5216], ["O", 0.6809, 0.0897, 0.962], ["O", 0.4995, 0.1915, 0.8295], ["Ca", 0.435, 0.2666, 0.5719], ["O", 0.3847, 0.9821, 0.8561], ["O", 0.991, 0.7206, 0.7027], ["O", 0.8703, 0.3794, 0.9835], ["O", 0.3373, 0.0669, 0.5526], ["O", 0.6203, 0.189, 0.5256], ["O", 0.4536, 0.1736, 0.6957], ["O", 0.3025, 0.6983, 0.8751], ["Ca", 0.2412, 0.6805, 0.5975], ["O", 0.3739, 0.8699, 0.417], ["O", 0.5033, 0.7005, 0.8308], ["O", 0.0263, 0.0573, 0.6686], ["Ca", 0.4644, 0.3897, 0.6724], ["Si", 0.2124, 0.3749, 0.6312], ["O", 0.7905, 0.7657, 0.924], ["Ca", 0.3619, 0.525, 0.4917], ["O", 0.4866, 0.4662, 0.5501], ["Ca", 0.8919, 0.3292, 0.9129], ["O", 0.7493, 0.8538, 0.441], ["O", 0.7511, 0.1253, 0.4304], ["Ca", 0.8387, 0.8719, 0.7637], ["O", 0.3194, 0.2735, 0.6261], ["Ca", 0.6432, 0.1029, 0.6772], ["Ca", 0.2033, 0.1577, 0.5074], ["O", 0.4986, 0.7082, 0.9538], ["Ca", 0.4576, 0.2137, 0.7625], ["O", 0.8886, 0.3765, 0.8231], ["Ca", 0.3917, 0.8568, 0.9172], ["O", 0.2948, 0.8167, 0.8056], ["Si", 0.8015, 0.9961, 0.451], ["O", 0.2604, 0.3403, 0.5281], ["O", 0.9329, 0.6423, 0.5171], ["O", 0.2, 0.5705, 0.7318], ["Ca", 0.8117, 0.3123, 0.725], ["O", 0.0219, 0.224, 0.9554], ["O", 0.6449, 0.94, 0.5518], ["Si", 0.9304, 0.5044, 0.4977], ["O", 0.79, 0.4616, 0.4968], ["Si", 0.907, 0.6373, 0.7339], ["Si", 0.275, 0.9572, 0.8238], ["Si", 0.3525, 0.6963, 0.8304], ["Ca", 0.8667, 0.638, 0.5889], ["O", 0.2359, 0.6929, 0.4512], ["O", 0.9467, 0.9798, 0.4399], ["Ca", 0.459, 0.9031, 0.585], ["O", 0.52, 0.0915, 0.9041], ["O", 0.8628, 0.9397, 0.9726], ["O", 0.6429, 0.3167, 0.7621], ["O", 0.1449, 0.9578, 0.8503], ["Si", 0.7228, 0.3631, 0.641], ["Ca", 0.2731, 0.1129, 0.6675], ["O", 0.2711, 0.5077, 0.6401], ["O", 0.0477, 0.6803, 0.6197], ["Ca", 0.1206, 0.7367, 0.5065]]}, "structure_after_r2scan": {"lattice_angstrom": [[10.88, 0.0, 0.0], [0.0, 10.88, 0.0], [0.0, 0.0, 33.608]], "sites_fractional": [["Si", 0.0272, 0.0235, 0.4019], ["Si", 0.2378, 0.2209, 0.4076], ["Si", 0.9628, 0.4685, 0.4087], ["Si", 0.277, 0.7562, 0.4105], ["Si", 0.4702, 0.9774, 0.4066], ["Si", 0.7863, 0.2408, 0.3975], ["Si", 0.541, 0.5216, 0.4083], ["Si", 0.7208, 0.7542, 0.4021], ["Si", 0.1278, 0.377, 0.3708], ["Si", 0.3701, 0.1187, 0.364], ["Si", 0.1317, 0.8643, 0.3687], ["Si", 0.3863, 0.6211, 0.3679], ["Si", 0.633, 0.3686, 0.3667], ["Si", 0.8958, 0.1197, 0.3558], ["Si", 0.611, 0.8818, 0.3616], ["Si", 0.8713, 0.627, 0.3686], ["Si", 0.013, 0.261, 0.3222], ["Si", 0.2456, 0.9942, 0.324], ["Si", 0.9998, 0.7486, 0.3261], ["Si", 0.2526, 0.5002, 0.3269], ["Si", 0.4987, 0.2494, 0.3253], ["Si", 0.7496, 0.9983, 0.3227], ["Si", 0.4964, 0.747, 0.3228], ["Si", 0.7511, 0.5005, 0.3248], ["Si", 0.125, 0.125, 0.2833], ["Si", 0.375, 0.375, 0.2833], ["Si", 0.125, 0.625, 0.2833], ["Si", 0.375, 0.875, 0.2833], ["Si", 0.625, 0.125, 0.2833], ["Si", 0.875, 0.375, 0.2833], ["Si", 0.625, 0.625, 0.2833], ["Si", 0.875, 0.875, 0.2833], ["Si", 0.0, 0.0, 0.2428], ["Si", 0.25, 0.25, 0.2428], ["Si", 0.0, 0.5, 0.2428], ["Si", 0.25, 0.75, 0.2428], ["Si", 0.5, 0.0, 0.2428], ["Si", 0.75, 0.25, 0.2428], ["Si", 0.5, 0.5, 0.2428], ["Si", 0.75, 0.75, 0.2428], ["Si", 0.125, 0.375, 0.2023], ["Si", 0.375, 0.125, 0.2023], ["Si", 0.125, 0.875, 0.2023], ["Si", 0.375, 0.625, 0.2023], ["Si", 0.625, 0.375, 0.2023], ["Si", 0.875, 0.125, 0.2023], ["Si", 0.625, 0.875, 0.2023], ["Si", 0.875, 0.625, 0.2023], ["Si", 0.0, 0.25, 0.1619], ["Si", 0.25, 0.0, 0.1619], ["Si", 0.0, 0.75, 0.1619], ["Si", 0.25, 0.5, 0.1619], ["Si", 0.5, 0.25, 0.1619], ["Si", 0.75, 0.0, 0.1619], ["Si", 0.5, 0.75, 0.1619], ["Si", 0.75, 0.5, 0.1619], ["Si", 0.125, 0.125, 0.1214], ["Si", 0.375, 0.375, 0.1214], ["Si", 0.125, 0.625, 0.1214], ["Si", 0.375, 0.875, 0.1214], ["Si", 0.625, 0.125, 0.1214], ["Si", 0.875, 0.375, 0.1214], ["Si", 0.625, 0.625, 0.1214], ["Si", 0.875, 0.875, 0.1214], ["Si", 0.9968, 0.0026, 0.0794], ["Si", 0.2466, 0.2498, 0.0792], ["Si", 0.0019, 0.4988, 0.0804], ["Si", 0.2484, 0.7523, 0.0814], ["Si", 0.4998, 0.001, 0.0785], ["Si", 0.7483, 0.2509, 0.0821], ["Si", 0.497, 0.5044, 0.0814], ["Si", 0.7481, 0.7529, 0.0798], ["Si", 0.1252, 0.3768, 0.0374], ["Si", 0.3706, 0.1264, 0.0368], ["Si", 0.1249, 0.8769, 0.0395], ["Si", 0.366, 0.6223, 0.0409], ["Si", 0.6237, 0.377, 0.0428], ["Si", 0.8688, 0.1315, 0.0399], ["Si", 0.6242, 0.873, 0.0366], ["Si", 0.8753, 0.627, 0.0406], ["Si", 0.9736, 0.2746, 0.9995], ["Si", 0.2683, 0.9749, 0.997], ["Si", 0.0319, 0.7193, 0.0024], ["Si", 0.247, 0.5036, 0.9948], ["Si", 0.4722, 0.2877, 0.0026], ["Si", 0.7457, 0.0101, 0.998], ["Si", 0.4749, 0.7573, 0.0001], ["Si", 0.7654, 0.4827, 0.0031], ["O", 0.2589, 0.5092, 0.9457], ["O", 0.964, 0.1801, 0.7361], ["Ca", 0.6175, 0.5159, 0.7476], ["O", 0.6648, 0.5337, 0.8178], ["O", 0.2914, 0.1976, 0.8793], ["O", 0.7969, 0.0133, 0.7126], ["O", 0.7764, 0.2315, 0.657], ["O", 0.4251, 0.5366, 0.7291], ["Ca", 0.1125, 0.7536, 0.7564], ["O", 0.8047, 0.8451, 0.6036], ["O", 0.77, 0.0805, 0.5755], ["Ca", 0.0359, 0.089, 0.798], ["Si", 0.0054, 0.3262, 0.8408], ["Ca", 0.9565, 0.1933, 0.6193], ["O", 0.7811, 0.0261, 0.4973], ["Ca", 0.9547, 0.8422, 0.6513], ["Ca", 0.4604, 0.4998, 0.9341], ["O", 0.9412, 0.6672, 0.7786], ["Ca", 0.2772, 0.3686, 0.8385], ["O", 0.5948, 0.9681, 0.6231], ["O", 0.2459, 0.0458, 0.79], ["O", 0.2971, 0.5742, 0.8016], ["O", 0.6289, 0.6064, 0.8921], ["Ca", 0.8822, 0.5739, 0.8365], ["O", 0.427, 0.691, 0.5871], ["O", 0.0051, 0.729, 0.8617], ["Ca", 0.106, 0.5993, 0.9086], ["Si", 0.1317, 0.4284, 0.5441], ["Si", 0.3048, 0.5109, 0.755], ["O", 0.6543, 0.4221, 0.6807], ["Ca", 0.089, 0.3513, 0.74], ["O", 0.2304, 0.99, 0.9508], ["Si", 0.6902, 0.071, 0.5327], ["Si", 0.2005, 0.9968, 0.5741], ["O", 0.3076, 0.2482, 0.4494], ["O", 0.7963, 0.4278, 0.6096], ["O", 0.001, 0.7591, 0.9551], ["Si", 0.5614, 0.5708, 0.8496], ["O", 0.1782, 0.5694, 0.5384], ["Ca", 0.6816, 0.671, 0.4942], ["Ca", 0.5231, 0.2368, 0.458], ["O", 0.9057, 0.9248, 0.8214], ["O", 0.2656, 0.9619, 0.6172], ["O", 0.5249, 0.0406, 0.4455], ["O", 0.5225, 0.2708, 0.956], ["O", 0.3811, 0.4022, 0.9952], ["O", 0.944, 0.928, 0.9012], ["O", 0.2972, 0.3642, 0.7649], ["O", 0.0844, 0.0885, 0.5755], ["Ca", 0.6555, 0.3116, 0.8311], ["O", 0.0762, 0.4388, 0.8639], ["O", 0.985, 0.523, 0.4539], ["O", 0.6898, 0.2425, 0.9005], ["O", 0.1034, 0.3196, 0.6647], ["O", 0.4812, 0.6707, 0.5107], ["O", 0.9939, 0.2025, 0.8675], ["O", 0.1811, 0.8619, 0.5522], ["Ca", 0.1212, 0.1147, 0.9116], ["O", 0.3812, 0.8749, 0.9908], ["O", 0.8621, 0.5373, 0.9057], ["O", 0.1042, 0.3865, 0.5905], ["O", 0.4694, 0.4597, 0.8614], ["Ca", 0.0558, 0.5491, 0.672], ["Si", 0.9889, 0.8731, 0.8571], ["O", 0.874, 0.3474, 0.4177], ["O", 0.6973, 0.5429, 0.9631], ["O", 0.6539, 0.6128, 0.5604], ["O", 0.1268, 0.1209, 0.423], ["Si", 0.9448, 0.0485, 0.7133], ["O", 0.6353, 0.6416, 0.4231], ["O", 0.1244, 0.6091, 0.9926], ["O", 0.0091, 0.9438, 0.7422], ["O", 0.7463, 0.6738, 0.7358], ["Si", 0.7061, 0.9474, 0.5928], ["Si", 0.4112, 0.1198, 0.8674], ["Si", 0.5033, 0.6112, 0.5549], ["Si", 0.6014, 0.1699, 0.9301], ["O", 0.0891, 0.2925, 0.8027], ["O", 0.9089, 0.4779, 0.7253], ["Ca", 0.6748, 0.3966, 0.5528], ["Si", 0.8913, 0.8462, 0.938], ["O", 0.5801, 0.3133, 0.6151], ["Si", 0.7464, 0.6118, 0.9223], ["O", 0.4952, 0.4534, 0.4481], ["O", 0.996, 0.4119, 0.5231], ["O", 0.6668, 0.0821, 0.9634], ["O", 0.4815, 0.181, 0.8305], ["Ca", 0.4143, 0.2643, 0.568], ["O", 0.3647, 0.9736, 0.8576], ["O", 0.9685, 0.7075, 0.7044], ["O", 0.8637, 0.3787, 0.9855], ["O", 0.3135, 0.0685, 0.5486], ["O", 0.6061, 0.1897, 0.5244], ["O", 0.434, 0.1723, 0.6951], ["O", 0.2826, 0.6918, 0.8764], ["Ca", 0.2182, 0.6786, 0.597], ["O", 0.3722, 0.87, 0.4204], ["O", 0.4841, 0.6922, 0.8335], ["O", 0.0081, 0.0456, 0.6689], ["Ca", 0.4461, 0.385, 0.67], ["Si", 0.1946, 0.3723, 0.6299], ["O", 0.7759, 0.7582, 0.927], ["Ca", 0.3451, 0.5273, 0.489], ["O", 0.4669, 0.4639, 0.5495], ["Ca", 0.8758, 0.3213, 0.9137], ["O", 0.7471, 0.8558, 0.4408], ["O", 0.7466, 0.1323, 0.431], ["Ca", 0.8201, 0.8599, 0.7637], ["O", 0.3052, 0.2754, 0.624], ["Ca", 0.6194, 0.0943, 0.6741], ["Ca", 0.1918, 0.1581, 0.5003], ["O", 0.4882, 0.7051, 0.9551], ["Ca", 0.4395, 0.2066, 0.7626], ["O", 0.8649, 0.3673, 0.8311], ["Ca", 0.3741, 0.8491, 0.9193], ["O", 0.2777, 0.8081, 0.8066], ["Si", 0.7951, 1.0, 0.4504], ["O", 0.2354, 0.3388, 0.5261], ["O", 0.9145, 0.6473, 0.5173], ["O", 0.1778, 0.5565, 0.7338], ["Ca", 0.7887, 0.2979, 0.7239], ["O", 0.0139, 0.2247, 0.9564], ["O", 0.6281, 0.9375, 0.5482], ["Si", 0.912, 0.5102, 0.4972], ["O", 0.7712, 0.4686, 0.4959], ["Si", 0.8854, 0.6234, 0.7354], ["Si", 0.2562, 0.9483, 0.8247], ["Si", 0.3334, 0.688, 0.8319], ["Ca", 0.8485, 0.6357, 0.5869], ["O", 0.2303, 0.693, 0.4515], ["O", 0.9424, 0.9864, 0.4413], ["Ca", 0.4368, 0.8961, 0.5774], ["O", 0.5016, 0.0846, 0.9057], ["O", 0.8534, 0.9356, 0.9738], ["O", 0.6259, 0.3053, 0.7636], ["O", 0.1257, 0.9467, 0.8507], ["Si", 0.704, 0.3551, 0.64], ["Ca", 0.2563, 0.1116, 0.6639], ["O", 0.2477, 0.5057, 0.6413], ["O", 0.0247, 0.6772, 0.6212], ["Ca", 0.1046, 0.738, 0.504]]}, "definitions": "The barrier for holes is the channel's valence edge less the insulator's, and that for electrons is the insulator's conduction edge less the channel's. By our own rule, the glass's valence edge passes over one filled level for every 20 anions, which in oxides usually puts it 0.2 to 0.7 eV under the highest, and with nitrogen can put it further. Its conduction edge passes over up to as many empty levels that are spread over fewer than ten atoms.", "run_times": ["r²SCAN and HSE06 on the channel's crystal in our DFT code (8 atoms): 26 s on 16 vCPUs (Intel Xeon).", "melt, quench and vibrations of the glass with PET-MAD, 6 runs (113 atoms): 1,828 to 2,548 s each on 4 vCPUs (AMD EPYC).", "r²SCAN relaxation of the glass in our DFT code, 6 runs (113 atoms): 233 to 663 s each on 16 vCPUs (AMD EPYC, Intel Xeon).", "levels of the glass in our DFT code, once with HSE06 and twice with dielectric-dependent PBE0, 6 runs (113 atoms): 206 to 513 s each on 16 vCPUs (AMD EPYC, Intel Xeon).", "melt and quench of the insulator on the channel with PET-MAD, 10 runs (229 atoms): 479 to 1,027 s each on 16 vCPUs (Intel Xeon).", "r²SCAN relaxation of the stack in our DFT code, 10 runs (229 atoms): 150 to 307 s each on 16 vCPUs (AMD EPYC, Intel Xeon)."]}